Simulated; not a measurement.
{"title": "Diffusion of Ta through IrAl, by Al vacancies", "series": ["Guests in IrAl, on the Al site", "Ta in intermetallic compounds, on a host atom's site"], "method": "Plane-wave PAW DFT in our DFT code, in a neutral periodic cell of the ideal crystal, of fixed size, at 0 K, with no zero-point energy or spin–orbit coupling. The learned potentials PET-MAD-S 1.6 and PET-OMat-S 1.0 proposed starting structures, and give none of the values. r²SCAN relaxed them with quicker settings: a 2×2×2 k-mesh, a smearing of 0.2 eV, coarser grids, larger cores for a host's late metals, and plane waves that fade out around 390 eV. r²SCAN's energies are single points at those structures, on a 5×5×5 mesh (interpolated from a coarser one) with that cutoff at 570 eV and a search for lower electronic and magnetic states, and are extrapolated from a smearing of 0.1 eV to none. PBEsol, RPBE and optB86b-vdW gave single points on the coarse mesh, with spin only where r²SCAN has moments and with those structures stretched to each one's own lattice, and take r²SCAN's correction for the mesh. Tantalum has 13 valence electrons.", "search": "As the barrier was high, each potential led a search of its own. In the one that is kept, the potential found 9 forms and tried 46 paths between them. Over both, r²SCAN made 20 relaxations, screened the saddles that could matter by single points, and made 4 climbing-image elastic bands, from bent starts. No saddle's vibrations were calculated. The search allows one vacancy, within 5.4 Å of the guest, and at most one host atom on a wrong site, so it leaves out clusters of vacancies. This is diffusion through the perfect lattice, while in a real film grain boundaries are often much faster.", "definitions": "The migration barrier is the highest saddle of the lowest path found on which the guest can travel without end, over the defect's lowest form. The pair has to travel as a whole, so the vacancy must also get round the guest, or leave it and come back. A binding energy is positive where the two attract. The activation energies are the highest saddle over the lone guest on its site, with and without the cost of making the vacancy, and hold at low temperature while few guests are paired. But where a vacancy costs less than the binding energy, most guests on these sites are paired in equilibrium, so the one with equilibrium vacancies counts from the pair, and equals the migration barrier. Clusters aren't allowed for. A guest that prefers another sort of site has to pay that difference too. A removed host atom joins its own pure element (face-centred cubic Ir; face-centred cubic Al), so energies for different sites aren't for one equilibrium. A relaxation volume is by how much the defect would swell a free crystal, and directions are on the conventional cell's three axes.", "known_errors": "Against measurements, the main method's activation energies with equilibrium vacancies, taken at a pure element's chemical potential or midway between the two and not at these records' narrower limits, were 51% off on average (2.25 eV, and at worst 101% too high, for Mo in MoSi₂) for 10 cases in TiC, ZrC, NbC, NiAl, MoSi₂, TiSi₂, CoSi₂ and TiN, and 9 were too high. That misses our mark for the values. The other functionals erred alike. The cell's size and the search's limits explain a part. The rest, which wasn't tested, is probably that real samples are off stoichiometry, and diffuse by clusters of defects or along boundaries. So diffusion in a real film may be many decades faster. The barrier wasn't checked apart from the other terms. In tests, a final mesh 1.6 times as dense moved 9 barriers by 0.01 eV on average (0.4% of their size, and 0.03 eV at most), and 21 vacancies' formation energies by 0.03 eV on average (1.4% of their size, and 0.13 eV at most). Cells of twice the size moved 14 barriers by 0.09 eV on average (3.0% of their size, and 0.39 eV at most), and 12 vacancies' formation energies by 0.07 eV on average (2.3% of their size, and 0.29 eV at most). VASP in our DFT code's place moved 7 barriers by 0.01 eV on average (0.3% of their size, and 0.02 eV at most), and 4 vacancies' formation energies by 0.01 eV on average (0.3% of their size, and 0.02 eV at most). The search can miss a lower path or form. Of 53 routes that a test searched again, twice as hard and with other potentials, 4 ended with a saddle or a resting form over 0.1 eV lower, and 2 with one that much higher, by up to 23% of the barrier. Binding energies are less sure in proportion. The denser mesh moved 7 of them by 0.03 eV on average (9% of their size, and 0.06 eV at most), and the larger cells moved 10 by 0.04 eV (10%, and 0.14 eV at most).", "doubts": ["Some of these results are doubtful; see the notes after them."], "host": {"name": "IrAl", "structure": "CsCl type", "space_group": "Pm-3m (221)", "r²SCAN lattice constants, Å": [2.994, 2.994, 2.994], "r²SCAN bulk modulus, GPa": 250, "supercell": "108 sites, at least 12.7 Å from their images", "formation energy, eV per atom": {"r²SCAN": -1.04, "PBEsol": -0.93, "RPBE": -0.92, "optB86b-vdW": -0.93}, "r²SCAN mean Bader charges, e": {"Ir": -2.33, "Al": 2.33}}, "values": {"migration barrier, eV": {"r²SCAN": 4.04, "PBEsol": 3.91, "RPBE": 3.57, "optB86b-vdW": 3.7}, "vacancy's formation energy, eV": {"against pure Al": {"r²SCAN": 1.37, "PBEsol": 1.52, "RPBE": 1.24, "optB86b-vdW": 1.32}}, "binding energy of the lowest pair, eV": {"PBEsol": 0.33, "RPBE": 0.27, "optB86b-vdW": 0.28}, "activation energy at a fixed concentration of vacancies, eV": {"r²SCAN": 3.61, "PBEsol": 3.57, "RPBE": 3.3, "optB86b-vdW": 3.42}, "r²SCAN binding energy of a pair 5.19 Å apart, partly with the quicker settings, eV": 0.33, "the path's highest hop that moves the guest": {"in which": "the guest moves 2.85 Å", "its top over the lowest pair, eV": {"r²SCAN": 4.04, "PBEsol": 3.91, "RPBE": 3.57, "optB86b-vdW": 3.7}}, "directions": "That barrier is for travel in all three dimensions."}, "rates": {"about": "Each is log₁₀ of a rate in s⁻¹, as ν exp(−E/kT) with that functional's energy. ν is 3.6 THz, the frequency in a sine-shaped well of the limiting hop's r²SCAN height, length and mass. That leaves out the entropy and the number of equivalent hops, which can add two or more decades, and an error of 0.1 eV is 0.75 decades at 400 °C.", "one pair's passages over the highest saddle": {"100 °C": {"r²SCAN": -42.0, "PBEsol": -40.2, "RPBE": -35.6, "optB86b-vdW": -37.4}, "400 °C": {"r²SCAN": -17.7, "PBEsol": -16.7, "RPBE": -14.1, "optB86b-vdW": -15.1}, "800 °C": {"r²SCAN": -6.4, "PBEsol": -5.8, "RPBE": -4.2, "optB86b-vdW": -4.8}}}, "the lowest form, in r²SCAN": {"form": "The guest is on a site of Al, 0.07 Å from its centre. Empty site: Al (2.9 Å from the guest).", "guest's nearest atoms' distances, Å": {"Ir": [2.59, 2.59, 2.59, 2.59, 2.66, 2.66, 2.66, 2.66], "Al": [3.02, 3.02, 3.02, 3.02, 3.09]}, "guest's Bader charge, e": 1.7, "guest's Bader volume, Å³": 11.1, "guest's moment, μB": 0.0, "relaxation volume, Å³": 0.5, "atoms around the guest (x y z from it, Å)": "Ir -1.44 1.52 -1.52; Ir -1.44 -1.52 1.52; Ir -1.44 -1.52 -1.52; Ir -1.44 1.52 1.52; Ir 1.59 1.51 1.51; Ir 1.59 -1.51 1.51; Ir 1.59 -1.51 -1.51; Ir 1.59 1.51 -1.51; Al 0.06 0.00 3.02; Al 0.06 0.00 -3.02; Al 0.06 -3.02 0.00; Al 0.06 3.02 0.00; Al 3.09 0.00 0.00"}, "the highest saddle, in r²SCAN": {"on a hop in which": "the guest moves 2.85 Å", "guest's nearest atoms' distances, Å": {"Ir": [2.32, 2.44, 2.44, 2.64], "Al": [3.0, 3.0, 3.01, 3.01]}, "guest's Bader charge, e": 1.67, "guest's Bader volume, Å³": 13.3, "guest's moment, μB": 0.0, "relaxation volume, Å³": 8.2, "atoms around the guest (x y z from it, Å)": "Ir 0.00 1.64 -1.64; Ir 0.00 -2.11 -1.23; Ir 0.00 1.23 2.11; Ir 0.00 -1.86 1.87; Al -1.42 -0.32 -2.63; Al 1.42 -0.32 -2.63; Al -1.42 2.63 0.33; Al 1.42 2.63 0.33; Ir 2.92 1.17 -1.17; Ir -2.92 1.17 -1.17"}, "path": {"about": "Energies here are r²SCAN's with the quicker settings, over form A, which is the lowest with the final ones. These hops can be repeated without end, and each round advances the guest by 2.12 Å along [1 -1 0] on average.", "forms": {"A": {"energy, eV": 0.0, "form": "The guest is on a site of Al, 0.07 Å from its centre. Empty site: Al (2.9 Å from the guest)."}, "B": {"energy, eV": 0.13, "form": "The guest is on a site of Al, 0.03 Å from its centre. Empty site: Al (4.2 Å from the guest)."}}, "hops": [{"from": "A", "to": "B", "in which": "an atom of Al moves 2.87 Å", "top, eV": 2.2}, {"from": "B", "to": "A", "in which": "an atom of Al moves 2.87 Å", "top, eV": 2.2}, {"from": "A", "to": "A", "in which": "the guest moves 2.85 Å", "top, eV": 4.03}]}, "notes_on_the_results": {"doubts": ["In r²SCAN this ideal crystal would gain by forming vacancies at any chemical potentials, so a real one probably differs from it, and nothing is given for an equilibrium.", "In r²SCAN the guest and a vacancy on the Al sites still attract by 0.33 eV when 5.19 Å apart. If that comes from the cell's size, that site's solution, binding and activation energies are off by up to as much."]}, "run_times": ["r²SCAN relaxation of the perfect supercell, in our DFT code (108 atoms): 48 s on 16 vCPUs (AMD EPYC).", "r²SCAN single points at the full cutoff, on the fine mesh with a search for lower electronic states, and on the coarse mesh, in our DFT code, 5 runs (107 to 108 atoms): 36 to 42 s each on one H100.", "single points in PBEsol, RPBE, optB86b-vdW, in our DFT code, 4 runs (107 to 108 atoms): 11 to 18 s each on one H100.", "relaxations of a reference crystal or molecule in each functional, in our DFT code, 8 runs (1 to 2 atoms): 6 to 24 s each on 8 vCPUs (AMD EPYC).", "a search for forms and paths with the learned potential PET-OMat-S 1.0, which only proposes structures (107 atoms): 346 s on 8 vCPUs (Intel Xeon).", "a stretch of the search for the lowest path, which is many r²SCAN relaxations and elastic bands, in our DFT code, 2 runs (107 atoms): 64 to 76 s each on one H100.", "a search for forms and paths with the learned potential PET-MAD-S 1.6, which only proposes structures (107 atoms): 681 s on 8 vCPUs (Intel Xeon).", "a search for single sites' forms with the learned potential PET-OMat-S 1.0, which only proposes structures, 2 runs (107 to 108 atoms): 38 to 178 s each on 4 vCPUs (Intel Xeon).", "r²SCAN relaxations of one site, in our DFT code, 2 runs (107 to 108 atoms): 69 to 171 s each on 8 vCPUs (AMD EPYC, Intel Xeon 6975P-C)."]}